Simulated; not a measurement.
{"formula": "B2TeO5", "space_group": "C2/c", "property": "band gap", "method": {"name": "HSE06, without phonons or spin–orbit coupling, but for the values that name the coupling", "program": "dft", "known_error": "In our tests on crystals other than halides to which it gave 4 to 6 eV, HSE06 missed 14 measured band gaps by 0.4 eV on average, nearly always too narrow, and 28 edges of absorption by as much, either way."}, "notes": ["HSE06's band edges were sought on its k-mesh, at points where the ground state's bands lie at or near their edges, and where its own levels pointed to a narrower gap. So a place that symmetry doesn't fix is usually taken from those bands, and is only rough.", "The change that spin–orbit coupling makes to the gap is from HSE06 made self-consistent with it.", "Coordinates of k are in the reciprocal axes of the conventional cell."], "caution": "The crystal's structure or ground state is in some doubt; see the notes after the results.", "values": {"band_gap_eV": 4.99, "gap_type": "indirect", "valence_top_at": "Γ", "conduction_bottom_at": "near k = (0.85, 0.01, −0.65)", "least_direct_gap_eV": 5.06, "least_direct_gap_at": "near k = (0.76, 0.01, −0.64)", "band_gap_with_spin_orbit_eV": 4.96, "least_direct_gap_with_spin_orbit_eV": 5.03}, "structure": {"cell": {"a": 9.459, "b": 10.021, "c": 9.018, "beta": 102.92}, "sites": [["B", "8f", 0.1142, 0.2142, 0.1539], ["B", "8f", 0.1701, 0.4152, 1.0294], ["Te", "8f", 0.1855, 0.0879, 0.6383], ["O", "8f", 0.0771, 0.0857, 0.115], ["O", "8f", 0.0911, 0.3027, 0.0299], ["O", "8f", 0.1502, 0.4887, 0.897], ["O", "8f", 0.1735, 0.2564, 0.2972], ["O", "8f", 0.2235, 0.0407, 0.8509]], "relaxed_in": "r²SCAN+rVV10", "starting_structure": "a calculated one from the Materials Project"}, "ground_state": {"method": "r²SCAN+rVV10", "program": "dft", "energy_above_hull_meV_per_atom": 90, "band_gap_eV": 3.97, "band_gap_with_spin_orbit_eV": 3.95, "magnetic_order": "none"}, "notes_on_the_results": {"notes": ["The remaining notes are on the crystal's structure and ground state.", "The crystal's relaxation moved far from the starting structure."]}, "run_times": {"this_property": ["HSE06 single point with band energies, 2 runs (32 atoms): 16 s (12 k-points, bands at 3 k-points) and 22 s (16 k-points, bands at 6 k-points) on 16 vCPUs (AMD EPYC).", "HSE06+SOC single point with band energies (32 atoms, 12 k-points, bands at 3 k-points): 93 s on 32 vCPUs (AMD EPYC).", "Together these used 60 vCPU-minutes."]}}